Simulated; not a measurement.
{"formula": "Ba2Mg2Ga", "space_group": "C2/c", "property": "Bader charges", "method": {"name": "r²SCAN, with Bader's analysis of the density", "program": "our DFT code", "known_error": "In our tests on over 100 crystals, our DFT code's and VASP's mean charges of an element differed by 0.01 e in the median, and by about 0.3 e at most, in perchlorates, where our DFT code's match a calculation with all the electrons."}, "notes": ["A Bader charge is not an oxidation state: in a salt it's usually smaller, and in an alloy it also counts how the atoms share the space.", "Our own script averages the atoms' charges, and gives any maximum of the density on a bond between two like atoms of a non-metal or metalloid to those atoms.", "Electrons between the atoms, as in an electride, count as an atom's unless the density has a maximum there."], "values": {"mean_charges_e": {"Ba": 0.98, "Mg": 0.33, "Ga": -2.62}, "mean_basin_volumes_Å3": {"Ba": 34.8, "Mg": 24.4, "Ga": 53.3}}, "structure": {"cell": {"a": 11.984, "b": 7.64, "c": 8.026, "beta": 110.81}, "sites": [["Ba", "8f", 0.1704, 0.0714, 0.1373], ["Mg", "8f", 0.0755, 0.3747, 0.4484], ["Ga", "4e", 0, 0.6942, 0.25]], "relaxed_in": "r²SCAN", "starting_structure": "a calculated one from the Alexandria database"}, "ground_state": {"method": "r²SCAN", "program": "our DFT code", "energy_above_hull_meV_per_atom": 46, "magnetic_order": "none"}, "run_times": {"this_property": ["Our DFT code, r²SCAN single point with Bader charges (10 atoms, 294 k-points): 26 s on 16 vCPUs (Intel Xeon)."]}}